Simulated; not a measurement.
{"formula": "CaSnN2", "space_group": "Pna2_1", "property": "band gap", "method": {"name": "HSE06, without phonons or spin–orbit coupling, but for the values that name the coupling", "program": "dft", "known_error": "In our tests on 150 semiconductors to which it gave 1 to 4 eV, HSE06 missed the measured gap by 0.3 eV on average, and was up to about 1 eV too narrow in ionic ones."}, "notes": ["The change that spin–orbit coupling makes to the gap is from HSE06 made self-consistent with it."], "values": {"band_gap_eV": 2.47, "gap_type": "direct", "valence_top_at": "Γ", "conduction_bottom_at": "Γ", "least_direct_gap_eV": 2.47, "band_gap_with_spin_orbit_eV": 2.48, "least_direct_gap_with_spin_orbit_eV": 2.48}, "measured": ["Measured on CaSnN2 (R-3m): band gap 2.3 eV (UV-vis diffuse reflectance)."], "structure": {"cell": {"a": 6.11, "b": 7.708, "c": 5.603}, "sites": [["Ca", "4a", 0.0824, 0.1229, 0], ["Sn", "4a", 0.0695, 0.6271, 0.0167], ["N", "4a", 0.0487, 0.6031, 0.3849], ["N", "4a", 0.0997, 0.1471, 0.4303]], "relaxed_in": "r²SCAN", "starting_structure": "a calculated one from the Materials Project"}, "ground_state": {"method": "r²SCAN", "program": "dft", "energy_above_hull_meV_per_atom": 25, "band_gap_eV": 1.8, "band_gap_with_spin_orbit_eV": 1.8, "magnetic_order": "none"}, "notes_on_the_results": {"notes": ["The remaining notes are on the crystal's structure and ground state.", "The crystal lies 25 meV per atom above another structure of this formula, one from Alexandria in space group R-3m."]}, "run_times": {"this_property": ["HSE06 single point, 2 runs (16 atoms): 11 s (3×3×3 k-mesh) and 16 s (32 k-points) on 16 vCPUs (AMD EPYC).", "HSE06+SOC single point (16 atoms, 3×3×3 k-mesh): 72 s on 16 vCPUs (AMD EPYC).", "Together these used 26 vCPU-minutes."]}}